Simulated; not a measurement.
{"formula": "V6Rh5Pd", "space_group": "Pm", "property": "electric field gradients and quadrupole couplings", "method": {"name": "r²SCAN", "program": "our DFT code", "known_error": "In our tests on 74 crystals, none a known magnet or with a U, 83 quadrupole couplings lay typically 10% from the measured ones, but small ones can be far off, and in four salts with nearly degenerate d orbitals Fe's Mössbauer splittings were mostly 1.6 to 3 times too large."}, "notes": ["The gradients are for atoms at rest. Vzz is the tensor's principal value of largest size. A coupling is the size of eQVzz/h, for the isotope's tabulated quadrupole moment Q (Stone, IAEA, INDC(NDS)-0833, 2021). A site's number counts its element's sites in the structure's order.", "The gradient at Pd is what is left of large parts that cancel. In our repeats of gradients over 0.3 × 10²¹ V/m² that passed our other checks, our DFT code's and VASP's sizes differed by over a quarter at 3 of 36 sites of Pd and 12 of 55 of Pt.", "The gradients are those of the magnetic state, whose order, uneven filling of the orbitals or slight distortion can give a site a gradient or an asymmetry that the structure's symmetry forbids. Where it makes a site's atoms differ, the largest is given. An NQR line leaves out the hyperfine field of that order, which would split it.", "The remaining notes are on the crystal's structure and ground state.", "r²SCAN can give a metal moments that are too large, or that the real one lacks, and can choose the wrong order."], "caution": "Some of these results are doubtful; see the notes after them.", "structure": {"cell": {"a": 4.504, "b": 5.529, "c": 6.573, "beta": 95.5}, "sites": [["V", "2c", 0, 0.2438, 0], ["V", "2c", 0.2817, 0.2484, 0.6841], ["V", "2c", 0.5664, 0.2497, 0.3815], ["Rh", "1a", 0.0658, 0, 0.3365], ["Rh", "1a", 0.499, 0, 0.0448], ["Rh", "1a", 0.7814, 0, 0.6893], ["Rh", "1b", 0.0666, 0.5, 0.332], ["Rh", "1b", 0.7864, 0.5, 0.6905], ["Pd", "1b", 0.5017, 0.5, 0.0399]], "relaxed_in": "r²SCAN", "starting_structure": "a calculated one from the Alexandria database"}, "values": {"sites": {"V1": {"Vzz_1e21_V_per_m2": 1.64, "asymmetry": 0.1, "Vzz_axis": "at 51° to its shortest bond (to V)", "isotope": "51V", "quadrupole_coupling_size_MHz": 2.06, "highest_NQR_line_MHz": 0.44}, "V2": {"Vzz_1e21_V_per_m2": 2.32, "asymmetry": 0.95, "Vzz_axis": "at 66° to its shortest bond (to V)", "isotope": "51V", "quadrupole_coupling_size_MHz": 2.91, "highest_NQR_line_MHz": 0.564}, "V3": {"Vzz_1e21_V_per_m2": 0.57, "asymmetry": 0.49, "Vzz_axis": "along a", "isotope": "51V", "quadrupole_coupling_size_MHz": 0.723, "highest_NQR_line_MHz": 0.151}, "Rh1": {"Vzz_1e21_V_per_m2": 1.83, "asymmetry": 0.92}, "Rh2": {"Vzz_1e21_V_per_m2": -1.58, "asymmetry": 0.97}, "Rh3": {"Vzz_1e21_V_per_m2": -3.44, "asymmetry": 0.07}, "Rh4": {"Vzz_1e21_V_per_m2": -2.06, "asymmetry": 0.56}, "Rh5": {"Vzz_1e21_V_per_m2": -3.05, "asymmetry": 0.68}, "Pd": {"Vzz_1e21_V_per_m2": -0.93, "asymmetry": 0.73, "isotope": "105Pd", "quadrupole_coupling_size_MHz": 14.9, "highest_NQR_line_MHz": 4.12}}}, "ground_state": {"method": "r²SCAN", "program": "our DFT code", "energy_above_hull_meV_per_atom": 31, "magnetic_order": "ferrimagnetic", "kind_of_order_is_decided_in_this_method": false}, "notes_on_the_results": {"notes": ["By Löwdin's projections, V1's d orbitals hold 3.84 electrons, and dxy + dx²−y² − (dxz + dyz)/2 − dz² is +0.08, with z along the axis of Vzz; V2's d orbitals hold 3.90 electrons, and dxy + dx²−y² − (dxz + dyz)/2 − dz² is +0.18, with z along the axis of Vzz; V3's d orbitals hold 3.84 electrons, and dxy + dx²−y² − (dxz + dyz)/2 − dz² is +0.05, with z along the axis of Vzz. These counts move charge from anions to cations, so they compare only between sites with like neighbours, and to about 0.03 electron. A positive imbalance makes Vzz more positive, but uneven p orbitals, which aren't counted, often outweigh it.", "At Rh1, Rh2, Rh3, Rh4, Rh5 and Pd, a coarser mesh of k-points may change the gradient by up to a quarter, or by 0.04 × 10²¹ V/m² where it is small.", "Where the asymmetry is near 1, Vzz's sign and axis say little.", "The remaining notes are on the crystal's structure and ground state.", "The crystal's relaxation began in space group P2/m with 12 atoms in the primitive cell, and didn't keep that symmetry.", "Against the structure on which the magnetic orders were first compared, the lowest one's relaxation strains the crystal by up to 3.3% and shifts atoms by up to 0.28 Å."]}, "run_times": {"this_property": ["Our DFT code, r²SCAN single point with electric field gradients, 2 runs (12 atoms, spin-polarised): 2.4 min (540 k-points) and 4.4 min (1,092 k-points) on 16 vCPUs (AMD EPYC).", "Our DFT code, r²SCAN single point (12 atoms, 576 k-points, spin-polarised): 2.5 min on 16 vCPUs (AMD EPYC).", "Together these used 2.5 vCPU-hours."]}}